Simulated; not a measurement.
{"formula": "Ca3Ga2Sn2SiO12", "space_group": "I4_1/acd", "property": "band gap", "method": {"name": "HSE06, without phonons or spin–orbit coupling, but for the values that name the coupling", "program": "dft", "known_error": "In our tests on crystals other than halides to which it gave 4 to 6 eV, HSE06 missed 14 measured band gaps by 0.4 eV on average, nearly always too narrow, and 28 edges of absorption by as much, either way."}, "notes": ["The change that spin–orbit coupling makes to the gap is from HSE06 made self-consistent with it."], "values": {"band_gap_eV": 4.85, "gap_type": "direct", "valence_top_at": "Γ", "conduction_bottom_at": "Γ", "least_direct_gap_eV": 4.85, "band_gap_with_spin_orbit_eV": 4.85, "least_direct_gap_with_spin_orbit_eV": 4.85}, "structure": {"origin_choice": 2, "cell": {"a": 12.539, "c": 12.344}, "sites": [["Ca", "8b", 0, 0.25, 0.125], ["Ca", "16e", 0.1243, 0, 0.25], ["Ga", "16e", 0.374, 0, 0.25], ["Sn", "16c", 0, 0, 0], ["Si", "8a", 0, 0.25, 0.375], ["O", "32g", 0.0293, 0.0565, 0.6518], ["O", "32g", 0.0459, 0.1575, 0.9569], ["O", "32g", 0.1513, 0.0268, 0.4484]], "relaxed_in": "r²SCAN", "starting_structure": "a calculated one from the Materials Project"}, "ground_state": {"method": "r²SCAN", "program": "dft", "energy_above_hull_meV_per_atom": 0, "band_gap_eV": 3.82, "band_gap_with_spin_orbit_eV": 3.82, "magnetic_order": "none"}, "run_times": {"this_property": ["HSE06 single point with band energies (80 atoms, 2×2×2 k-mesh, bands at 1 k-point): 60 s on 32 vCPUs (Intel Xeon).", "HSE06 single point (80 atoms, 4 k-points): 46 s on 32 vCPUs (Intel Xeon).", "HSE06+SOC single point (80 atoms, 4 k-points): 6.6 min on 32 vCPUs (Intel Xeon).", "Together these used 4.5 vCPU-hours."]}}